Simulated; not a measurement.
{"formula": "Ta2MoAu", "space_group": "P4/mmm", "property": "Bader charges", "method": {"name": "r²SCAN, with Bader's analysis of the density", "program": "our DFT code", "known_error": "In our tests on over 100 crystals, our DFT code's and VASP's mean charges of an element differed by 0.01 e in the median, and by about 0.3 e at most, in perchlorates, where our DFT code's match a calculation with all the electrons."}, "notes": ["A Bader charge is not an oxidation state: in a salt it's usually smaller, and in an alloy it also counts how the atoms share the space.", "Our own script averages the atoms' charges, and gives any maximum of the density on a bond between two like atoms of a non-metal or metalloid to those atoms.", "Electrons between the atoms, as in an electride, count as an atom's unless the density has a maximum there.", "The values leave out spin–orbit coupling."], "structure": {"cell": {"a": 3.308, "c": 6.271}, "sites": [["Ta", "2g", 0, 0, 0.2346], ["Mo", "1c", 0.5, 0.5, 0], ["Au", "1d", 0.5, 0.5, 0.5]], "relaxed_in": "r²SCAN", "starting_structure": "a calculated one from the Alexandria database"}, "values": {"mean_charges_e": {"Ta": 0.93, "Mo": -0.47, "Au": -1.39}, "mean_basin_volumes_Å3": {"Ta": 15.0, "Mo": 17.2, "Au": 21.4}}, "ground_state": {"method": "r²SCAN", "program": "our DFT code", "energy_above_hull_meV_per_atom": 71, "magnetic_order": "none"}, "run_times": {"this_property": ["Our DFT code, r²SCAN single point with Bader charges (4 atoms, 3,072 k-points): 53 s on 4 vCPUs (Intel Xeon)."]}}